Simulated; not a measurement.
{"formula": "Mg2Ni7", "space_group": "C2/m", "property": "magnetocrystalline anisotropy and orbital moments", "method": {"name": "r²SCAN with spin–orbit coupling, in the projected form, by second variation, summed by tetrahedra, without the spins' canting", "program": "dft", "known_error": "On 20 ferromagnetic metals in our tests, given their measured structures and orders, it had the measured easy direction for 16 and the anisotropy constant within a factor of two for 10, but another order can reverse its sign. r²SCAN has no unique form for spins that can tilt. On 60 random magnets with small cells, in the DFT code but with smearing, older PAW data and coarser k-meshes, the spin–orbit part in its multicollinear form, which we trust less, differed from the projected form's by a median of 21%, and had the other sign for 6."}, "notes": ["The anisotropy field is 2K/M, the magnetic hardness is √(K/μ₀M²), and the bound on the energy product is for a coercivity as large as that field.", "The anisotropy is for 0 K, and includes the dipolar energy. We haven't tested the orbital moments against measurements.", "An element's sites are numbered as they come in the structure.", "The remaining notes are on the crystal's structure and ground state.", "r²SCAN can give a metal moments that are too large, or that the real one lacks, and can choose the wrong order."], "values": {"anisotropy_constant_MJ_per_m3": 0.41, "anisotropy_energy_meV_per_magnetic_atom": 0.04, "easy_axis": "[0.07 0 1]", "hard_axis": "b", "direction_is_clear_of_the_k_point_error": true, "anisotropy_field_T": 3.2, "magnetic_hardness_parameter": 2.27, "bound_on_the_energy_product_kJ_per_m3": 20, "spin_magnetisation_T": 0.32, "orbital_moments_μB": {"spins along [0.07 0 1]": {"Ni1": 0.032, "Ni2": 0.03, "Ni3": 0.043}, "spins along [1 0 0.16]": {"Ni1": 0.031, "Ni2": 0.028, "Ni3": 0.047}}}, "structure": {"cell": {"a": 4.626, "b": 8.024, "c": 6.115, "beta": 105.33}, "sites": [["Mg", "4i", 0.4099, 0, 0.7341], ["Ni", "2a", 0, 0, 0], ["Ni", "4e", 0.25, 0.25, 0], ["Ni", "8j", 0.1134, 0.1682, 0.3435]], "relaxed_in": "r²SCAN", "starting_structure": "a calculated one, made by putting other elements into a structure from the Materials Project or the Crystallography Open Database and relaxing it with the learned potential PET-OMat"}, "ground_state": {"method": "r²SCAN", "program": "dft", "energy_above_hull_meV_per_atom": 53, "magnetic_order": "ferromagnetic"}, "notes_on_the_results": {"notes": ["Spin–orbit coupling is added to the collinear state by second variation. In r²SCAN the spin moments within atomic spheres are Ni1 0.49, Ni2 0.46, Ni3 0.51 μB.", "The easiest direction is [0.07 0 1]. Spins along [1 0 0.16] cost 0.0397 meV per magnetic atom more, and along b, the hardest, 0.0507. The barrier between the first two is K = 0.41 MJ/m³, to within about 0.05 from the k-points and how they are summed.", "In meV per magnetic atom, the energy along [1 0 0.16] less that along [0.07 0 1] is made of +0.041 from spin–orbit coupling in second variation with smearing, −0.002 from removing the smearing and +0.001 from the dipolar fields between the atoms (without a sample's shape). Half the change in each element's spin–orbit energy is Mg +0.000, Ni +0.040. That splits what two elements cause together equally between them, and would add up to the first part if second order were exact.", "Orbital moments are means over a site's atoms, projected on orthogonalised (Löwdin) atomic orbitals, in second variation, and positive where parallel to the atom's spin.", "The dipolar part is summed over the spin density of the run without spin–orbit coupling. It leaves out each atom's field on itself, taking an atom to be all the points that lie nearest to it.", "In its projected form, r²SCAN sees the spin density only along the direction that is being tested, so a tilt of the spins away from that direction has no exchange field. Symmetry lets the spins cant when they lie along some of these directions. The projected form leaves out the energy of that canting, which can exceed the whole anisotropy, and reverse its sign.", "The finest k-mesh has 3,072 points. The directions' energies are summed on it by tetrahedra, which have no smearing but converge more slowly with the k-mesh. The density, the spin and orbital moments and the elements' shares have a Gaussian smearing of 0.1 eV. The PAW data and the cutoff, of 528 eV, are the defaults of the DFT code."]}, "run_times": {"this_property": ["r²SCAN single point (9 atoms, 384 k-points, spin-polarised): 23 s on 8 vCPUs (Intel Xeon).", "NumPy and SciPy, dipolar sum over the spin density: 3 s on 8 vCPUs (Intel Xeon).", "r²SCAN single point with force-theorem magnetic anisotropy, continued from the converged state (9 atoms, 384 k-points, 3,072-point k-mesh for the non-self-consistent bands, spin-polarised): 4.0 min on 8 vCPUs (Intel Xeon).", "Together these used 35 vCPU-minutes."]}}